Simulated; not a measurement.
{"formula": "ZrNiSn", "space_group": "F-43m", "property": "relaxed structure and ground state", "method": {"name": "BLYP", "program": "dft", "in_general": "The crystal is relaxed with density functional theory in a plane-wave PAW code, using BLYP, a GGA functional, with spin. DFT starts from a learned potential's guess (PET-MAD or PET-OMat) where that lies near the starting structure, and from the starting structure too where the guess goes far. A few collinear magnetic orders are tried wherever a moment survives, and the relaxation keeps the starting symmetry unless such an order lowers it. All this is at 0 K, for perfectly ordered crystals, without zero-point energy, spin–orbit coupling, a Hubbard U or long-range dispersion forces."}, "values": {"volume_Å3_per_atom": 20.24, "density_g_per_cm3": 7.35, "formation_energy_eV_per_atom": -0.635, "band_gap_eV": 0.5, "least_direct_gap_eV": 0.91, "magnetic_order": "none"}, "structure": {"cell": {"a": 6.239}, "sites": [["Zr", "4a", 0, 0, 0], ["Ni", "4c", 0.25, 0.25, 0.25], ["Sn", "4b", 0.5, 0.5, 0.5]], "relaxed_in": "BLYP", "starting_structure": "a calculated one from the Materials Project", "before_relaxation": {"space_group": "F-43m", "cell": {"a": 6.115}, "sites": [["Zr", "4a", 0, 0, 0], ["Ni", "4c", 0.25, 0.25, 0.25], ["Sn", "4b", 0.5, 0.5, 0.5]]}}, "notes_on_the_results": {"notes": ["Relaxed ZrNiSn: space group F-43m, 3 atoms in the primitive cell, 20.24 Å³ per atom, 7.35 g/cm³", "Neighbours: Zr has 4 Ni at 2.70 Å and 6 Sn at 3.12 Å. Ni has 4 Sn at 2.70 Å and 4 Zr at 2.70 Å. Sn has 4 Ni at 2.70 Å and 6 Zr at 3.12 Å.", "Formation energy: −0.635 eV per atom, from hcp Zr (space group P6_3/mmc), ferromagnetic fcc Ni (space group Fm-3m) and grey Sn (space group Fd-3m).", "Magnetism: no moments survive from a start with parallel spins.", "Band gap (BLYP): 0.50 eV, indirect, from Γ to X. The least direct gap is 0.91 eV, at X."]}, "run_times": {"this_calculation": ["BLYP single point, 3 runs (3 atoms): from 3 s (864 k-points) to 5 s (6×6×6 k-mesh, spin-polarised) on 4 vCPUs, summing to 11 s.", "BLYP relaxation (3 atoms, 7×7×7 k-mesh, 6 steps): 10 s on 4 vCPUs (Intel Xeon).", "BLYP single point with band energies, 2 runs (3 atoms, 7×7×7 k-mesh): 3 s (bands at 5 k-points) and 6 s (bands at 73 k-points) on 4 vCPUs (AMD EPYC).", "Together these used 2.0 vCPU-minutes."]}}